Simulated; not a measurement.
{"material": "an amorphous solid of 61.0% B₂O₃, 30.0% BaO, 9.0% Al₂O₃ by moles", "nominal_atomic_percent": {"Al": 4.39, "B": 29.76, "Ba": 7.32, "O": 58.54}, "how_its_cells_were_made": "The learned potential PET-MAD-S 1.6 cooled 6 melts of about 100 atoms (starting temperature 2700 to 3000 K) at 73 to 82 K/ps, with its pressure corrected to DFT's, to 45% of their starting temperature, and then to 300 K in a few ps. VASP, in r²SCAN+rVV10 without spin, then relaxed each glass's atoms and volume at 0 K. Springs kept the hot anions from pairing. So fast a quench leaves more disorder than a real glass has, and the composition may really crystallise or unmix.", "caution": "Some of these results are doubtful; see the notes after them.", "cell": "Number 4 of 6. One cell's values scatter about the glass's.", "atoms_in_the_cell": {"Al": 4, "B": 30, "Ba": 7, "O": 58}, "structure": {"method": "A learned potential's quench, last relaxed in r²SCAN+rVV10 by our DFT code.", "cubic_cell_side_angstrom": 10.957, "positions_angstrom": {"Al": [[4.37, 0.08, 7.27], [4.01, 2.43, 0.15], [7.0, 7.99, 8.99], [7.47, 0.5, 3.74]], "B": [[1.46, 7.51, 1.78], [8.57, 8.38, 7.07], [3.36, 6.96, 5.03], [8.69, 2.98, 1.58], [5.58, 6.4, 5.57], [0.64, 5.2, 2.4], [10.41, 9.22, 5.74], [8.36, 0.72, 6.36], [1.54, 0.77, 6.54], [5.38, 10.18, 4.83], [8.87, 0.59, 1.35], [9.18, 5.31, 1.89], [8.0, 4.14, 3.53], [5.04, 7.17, 3.32], [1.3, 6.19, 6.11], [4.21, 2.85, 8.47], [6.27, 2.02, 1.79], [8.88, 3.95, 7.8], [8.42, 7.31, 0.28], [1.6, 1.25, 0.21], [1.91, 8.55, 9.04], [7.96, 9.69, 10.84], [0.68, 10.41, 9.78], [2.45, 4.62, 7.95], [1.99, 3.26, 1.68], [10.7, 8.87, 8.17], [7.53, 4.84, 5.92], [9.83, 5.62, 6.28], [0.76, 9.34, 3.39], [4.37, 8.42, 8.73]], "Ba": [[10.57, 5.44, 9.84], [7.25, 1.77, 9.51], [5.17, 2.88, 5.47], [3.84, 6.15, 0.02], [10.88, 1.51, 3.6], [8.34, 7.9, 3.47], [3.87, 9.86, 2.01]], "O": [[7.78, 3.85, 6.98], [7.29, 4.05, 4.69], [0.54, 1.37, 6.11], [9.18, 6.57, 1.14], [10.35, 5.37, 2.84], [5.38, 7.56, 2.11], [2.34, 8.09, 0.98], [9.25, 4.17, 1.02], [4.31, 6.7, 5.99], [9.01, 3.45, 9.01], [9.05, 8.88, 5.86], [8.27, 0.44, 7.56], [2.05, 7.06, 5.37], [10.55, 9.99, 9.11], [1.91, 9.82, 9.56], [0.58, 0.47, 10.72], [0.76, 7.92, 8.68], [5.22, 1.57, 1.03], [1.46, 10.39, 2.97], [1.3, 3.98, 2.65], [3.7, 6.93, 3.69], [3.21, 3.6, 1.23], [8.66, 3.03, 3.07], [3.09, 7.89, 8.9], [8.43, 1.05, 5.12], [9.97, 4.74, 7.33], [0.7, 8.07, 2.8], [6.29, 1.65, 3.12], [5.99, 6.85, 4.33], [5.37, 0.24, 5.83], [8.33, 0.01, 0.23], [8.62, 5.78, 5.68], [6.59, 10.03, 4.13], [1.31, 2.12, 1.28], [7.89, 6.88, 10.08], [4.6, 3.27, 9.71], [7.24, 2.74, 1.16], [8.01, 5.28, 2.79], [2.66, 0.3, 6.9], [9.44, 1.81, 1.18], [8.38, 8.65, 0.7], [8.71, 0.04, 2.59], [10.91, 6.35, 5.89], [10.77, 9.5, 4.44], [6.26, 5.47, 6.28], [1.87, 5.16, 6.81], [7.21, 9.56, 9.76], [2.84, 1.24, 10.66], [4.62, 9.63, 8.2], [0.2, 9.36, 6.84], [3.42, 3.6, 7.61], [2.13, 4.91, 9.2], [5.32, 7.58, 9.23], [9.46, 8.15, 8.08], [1.3, 6.09, 1.58], [7.28, 8.07, 7.26], [4.78, 1.7, 7.95], [4.29, 9.52, 4.49]]}}, "density": {"method": "The volume that VASP's r²SCAN+rVV10 gave after the learned potential's quench.", "known_error": "It was 4% from the measured density (root mean square) in 45 oxide glasses and dense films.", "g_per_cm3": 2.93}, "thermal_conductivity": {"method": "Calculated by the harmonic theory of Allen and Feldman, in r²SCAN+rVV10 without spin, by our plane-wave PAW DFT code. That relaxed the cell's atoms again at its volume, to 0.003 eV/Å, and found its force constants by perturbation theory, at 500 eV and Γ. They were interpolated to 4×4×4 wavevectors, with the long-ranged forces of the Born charges. A mode's diffusivity sums its couplings to the others by the heat flux, and we gave that sum's delta function a Gaussian's standard deviation of 1.8 meV, which is four spacings of the lower half of the modes. The modes have Bose–Einstein statistics, and the structure is frozen at every temperature. Anharmonicity, the long free paths of sound waves, any electrons' heat and a film's interfaces are left out.", "known_error": "It usually reads low, and it failed its check on films. For about 55 bulk oxide glasses at room temperature, it gave a median 0.8 of the measured value, and 0.65 to 1.1 for eight in ten. About a quarter of those were measured as diffusivities, which we multiplied by our own heat capacities. For 19 oxide and nitride films the median was 0.8 too, but that range was 0.5 to 1.6, and it predicted the changes between one laboratory's films no better than assuming none. In–Zn and In–Ga–Zn oxides read 0.45 to 0.75, and no oxide of Hf or Zr could be checked. Other temperatures are nearly unchecked, and the cold values can be much lower still, as Si₃N₄'s was at 100 K.", "cautions": ["Some of these results are doubtful; see the notes after them."], "at_300_k_w_per_m_k": 0.502, "along_x_y_and_z_at_300_k_w_per_m_k": [0.569, 0.489, 0.449], "by_temperature_w_per_m_k": {"100 K": 0.282, "150 K": 0.356, "200 K": 0.414, "250 K": 0.462, "300 K": 0.502, "400 K": 0.567, "500 K": 0.613, "600 K": 0.646}, "notes_on_the_results": {"cautions": ["In this cell, some interpolated modes away from Γ are imaginary, and are left out."]}}, "dielectric_response": {"method": "Perturbation theory in r²SCAN+rVV10 by our DFT code, on a shifted 2×2×2 mesh, with the ions' part from the harmonic modes at Γ. One soft mode can dominate that part in a cell.", "known_error": "These weren't themselves checked against measurements. In 356 oxide cells both constants were a median 2% above those of a method in VASP, whose static constant erred by about 25% against measured oxides. That one was 1.6 to 1.8 times too high for five of nine films with much La or Zr, and only 0.4 to 0.6 of the four highest measured constants, those of Nb₂O₅, SrTa₂O₆, LaLuO₃ and a bismuth borate.", "electronic_dielectric_constant": 2.45, "static_dielectric_constant": 6.3, "mean_born_charges_e": {"Al": 2.73, "B": 2.13, "Ba": 2.61, "O": -1.6}}, "notes_on_the_results": {"caution": ["In this cell, as last relaxed in r²SCAN+rVV10 by our DFT code, boron has only two neighbours within 2 Å at 2 of 30 sites. The learned potential's fast quench often leaves such atoms, which a real glass needn't have. In r²SCAN+rVV10, cells with them typically have a harmonic mode at 1,800 to 2,100 cm⁻¹, which cells without them lack."]}, "run_times": ["r²SCAN+rVV10 relaxation, perturbation theory with a field and Allen–Feldman sums in our DFT code (99 atoms): 405 s on 16 vCPUs (AMD EPYC)."]}